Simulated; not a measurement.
{"property": "migration barrier of a dopant or an impurity", "host": "NiSi", "host_structure": "orthorhombic", "guest": "As", "defect": "As on a site of Si, paired with a vacancy of Si", "definition": "The highest point of the lowest path that was found on which the guest can travel without end in at least one direction, counted from the defect's lowest form (a form is a relaxed local minimum). As for diffusion in equilibrium, the path needn't pass through that form, though a guest that starts there has to get out of it first. Only paths on which the vacancy stays within 4.7 Å of the guest's site count, so the path has any way that the vacancy needs round the guest as well as their exchange. At most one host atom may be on a site of another element, and it has to stay near the guest. It leaves out the energy to form the vacancy.", "method": "Plane-wave PAW DFT in our DFT code, on the host's r²SCAN lattice, with the supercell fixed and all atoms free. Forms were relaxed from many starts and joined by climbing-image elastic bands, in r²SCAN at 420 eV, in 96 sites with 2×2×2 k-points. In all it took 36 relaxations and 69 bands in r²SCAN. r²SCAN's barrier is from single points on the deciding structures, at 520 eV with 4×4×4 k-points. It has no spin polarisation. There is no zero-point, thermal, spin–orbit or added dispersion term.", "known_errors": "r²SCAN missed 10 measured activation energies of solutes in Cu and Al by 0.23 eV on average (at worst 0.56 too low). No other host was checked. The search can miss a lower form or path. A second one, with other random starts and twice the effort, moved 3 of 97 barriers by over 0.1 eV. VASP, on the same structures, came within 0.02 eV of 18 r²SCAN barriers of closed-shell defects in hosts with a gap, on average, and 0.11 at worst.", "migration_barrier_eV": {"r2SCAN": 1.51}, "r2SCAN_barrier_is_for_travel": "along [0 1 0]", "highest_hop_in_which_the_guest_moves": {"top_over_the_lowest_form_eV": {"r2SCAN": 1.15}, "top_over_its_own_lower_end_in_r2SCAN_as_relaxed_eV": 1.17}, "directions": {"about": "These are r²SCAN's as relaxed, and those by extent count from form A. Directions and planes are in the conventional cell, and stand for their equivalents, which together may span more dimensions than one path does. All but the lowest had a lighter search, and so are upper bounds.", "r2SCAN_barriers_by_extent_of_travel_eV": {"along [0 1 0]": 1.51, "in all three dimensions": 1.89}}, "path": {"about": "Structures and energies here are r²SCAN's as relaxed, before the final single points, and energies count from form A. A letter stands for all of a form's copies by symmetry, and a hop may be taken either way. Up to five of the lowest forms are listed, with those on the path. Other atoms than those named may lie well off their sites.", "forms": {"A": {"r2SCAN_energy_eV": 0.0, "is": "As on a site of Si, with a site of Si empty 2.6 Å from its own. Nearest to the guest are 6 Ni at 2.30 to 2.50 Å and 1 Si at 2.63 Å."}, "B": {"r2SCAN_energy_eV": 0.17, "is": "As on a site of Si, with a site of Si empty 3.1 Å from its own. Nearest to the guest are 6 Ni at 2.31 to 2.45 Å and 2 Si at 2.69 Å."}, "C": {"r2SCAN_energy_eV": 0.17, "is": "As on a site of Si, with a site of Si empty 3.3 Å from its own. Nearest to the guest are 6 Ni at 2.26 to 2.45 Å and 2 Si at 2.70 to 2.72 Å."}, "D": {"r2SCAN_energy_eV": 0.18, "is": "As on a site of Si, with a site of Si empty 3.1 Å from its own. Nearest to the guest are 6 Ni at 2.28 to 2.43 Å and 2 Si at 2.75 Å."}, "E": {"r2SCAN_energy_eV": 0.2, "is": "As on a site of Si, with a site of Si empty 3.3 Å from its own. Nearest to the guest are 6 Ni at 2.30 to 2.44 Å and 2 Si at 2.73 to 2.78 Å."}, "F": {"r2SCAN_energy_eV": 0.24, "is": "As on a site of Si, with a site of Si empty 4.5 Å from its own. Nearest to the guest are 6 Ni at 2.28 to 2.43 Å and 2 Si at 2.72 Å."}}, "hops": [{"hop": 1, "between": ["A", "F"], "largest_moves": "Si by 3.2 Å", "r2SCAN_energies_along_it_eV": [0.0, 0.45, 1.09, 1.51, 1.29, 1.08, 0.86, 0.47, 0.25], "is_the_highest": true}, {"hop": 2, "between": ["A", "A"], "largest_moves": "As by 2.4 Å", "r2SCAN_energies_along_it_eV": [0.0, 0.26, 0.96, 1.17, 0.9, 0.24, 0.0]}], "a_sequence_of_hops_that_repeats": [1, 1, 2], "at_the_highest_saddle": "Nearest to the guest are 6 Ni at 2.31 to 2.48 Å and 1 Si at 2.66 Å."}, "r2SCAN_as_relaxed_by_sites_in_the_supercell_eV": {"96": 1.51}, "structures": {"about": "The cells are the host's r²SCAN ones. The atoms are those within 4.5 Å of the guest, in Å from it, as r²SCAN relaxed them. The saddle needn't lie beside the lowest form.", "space_group": "Pnma (62)", "conventional_cell_ang": [[5.101, 0.0, 0.0], [0.0, 3.352, 0.0], [0.0, 0.0, 5.566]], "supercell_ang": [[0.0, 0.0, -11.131], [0.0, -10.057, -5.566], [-10.202, 0.0, -5.566]], "lowest_form": ["As 0.00 0.00 0.00", "Ni -0.84 1.63 1.38", "Ni 1.78 -0.07 -1.49", "Ni -0.74 -0.13 -2.21", "Ni -0.87 -1.78 1.33", "Ni 1.70 1.64 0.66", "Ni 1.68 -1.73 0.64", "Si -1.76 -1.73 -0.91", "Si -2.44 -0.04 1.90", "Si 0.02 3.26 0.03", "Si 0.79 1.60 -2.73", "Si 2.65 -0.05 1.91", "Si 0.83 -1.76 -2.76", "Si 0.82 1.60 2.87", "Si 0.09 -3.42 0.04", "Si 0.82 -1.76 2.85", "Ni -0.78 -0.09 3.44", "Ni -3.34 -0.13 -1.48", "Ni -3.40 1.60 0.65", "Si 3.37 1.61 -0.86", "Ni -3.40 -1.72 0.65", "Si 3.37 -1.74 -0.88", "Ni 1.76 3.27 -1.46", "Ni -0.73 3.30 -2.16", "Ni -0.78 -3.40 -2.15", "Ni 1.78 -3.42 -1.47", "Si -2.45 -0.07 -3.64", "Si -2.42 3.26 1.86", "Ni 1.77 -0.08 4.11"], "highest_saddle": ["As 0.00 0.00 0.00", "Ni -0.86 1.64 1.38", "Ni -0.70 -0.21 -2.21", "Ni 1.78 -0.08 -1.51", "Ni -0.90 -1.76 1.32", "Ni 1.66 1.66 0.65", "Ni 1.67 -1.73 0.63", "Si -1.82 -1.72 -0.90", "Si -2.47 -0.02 1.90", "Si 2.60 -0.05 1.90", "Si 0.83 1.60 -2.74", "Si -0.03 3.28 0.02", "Si 0.79 1.62 2.87", "Si 0.07 -3.40 0.02", "Si 0.78 -1.75 2.83", "Si 0.85 -1.79 -2.79", "Ni -0.81 -0.09 3.43", "Ni -3.42 -0.12 -1.40", "Si 3.34 1.62 -0.89", "Ni -3.44 1.61 0.66", "Si 3.36 -1.74 -0.89", "Si -2.35 0.98 -2.96", "Ni -3.45 -1.71 0.65", "Ni 1.73 3.29 -1.47", "Ni -0.77 3.27 -2.19", "Ni -0.81 -3.35 -2.16", "Ni 1.76 -3.41 -1.47", "Ni 1.73 -0.07 4.11", "Si -2.45 3.28 1.84"]}, "warnings_in_any_run_including_those_set_aside": {"cutoff_below_recommended": "The cutoff of 420 eV is below the recommended 500 eV.", "neb_end_point": "The last end point is at least 1.342 eV higher than another geometry on the same side of the energy maximum, so the barrier from this end point is underestimated."}, "run_times": ["a stretch of the search, which is many r²SCAN relaxations and elastic bands, in our DFT code, 6 runs (95 atoms): 1,561 to 6,293 s each on 16 vCPUs (AMD EPYC).", "r²SCAN single point, at the higher cutoff and on the finer mesh, in our DFT code, 7 runs (95 atoms): 174 to 233 s each on 16 vCPUs (AMD EPYC)."]}